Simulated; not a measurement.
{"material": "amorphous SiO₂/largely crystalline HfO₂ with an oxide layer of 50% Ta and 50% Y", "family": "dipole layers between amorphous silica and largely crystalline hafnia", "design": {"dopant": "Y", "codopant": "Ta", "share": 50}, "added_cations_1e14_per_cm2": {"Ta": 3.63, "Y": 3.63}, "method": "Learned potentials made this structure. NEP89 quenched the two films, and PET-MAD relaxed them, and then, with every mass set to 25 u, melted the middle of the stack at 5000 K, held it at 3200 K for 4.5 ps, cooled it to 1400 K in 9 ps and then to 100 K, and relaxed it. r²SCAN at 500 eV (PAW, Γ point, dipole correction) then relaxed it for up to 12 steps, towards 0.12 eV/Å. Atoms tagged 0 stayed where the potentials put them, and those tagged 2 moved as one body. The undoped stacks' and crystalline oxides' values were calculated beforehand in the DFT code, with the same PAW files. A threshold shift is the vacuum step of a blank, which is the same stack with a layer of HfO₂, less this stack's.", "check_against_measurements": "This method missed its check: for six elements, differences between mean shifts were 0.32 V off, where 0.25 was allowed and predicting no change gives 0.44. That supports a large change's direction, and not its size. The other quantities are unchecked. Measured with Y alone, in other stacks: −0.14 V for 0.1 nm of its oxide, and −0.22 V for 0.7 nm (Zheng et al., IEEE Transactions on Electron Devices, 2022).", "limits": "There is no silicon channel, gate metal or fixed charge, and the layer was put at the interface by hand. The potentials have no explicit long-range electrostatics. PET-MAD's energies favour large dipoles more than r²SCAN's do, so it probably exaggerates differences between layers. The slab's free faces can set its gap. The melt's height is fixed by an assumed volume for each oxide, which the added thickness mostly repeats.", "note": "This is one small glass. Its step scatters from glass to glass by 0.6 to 1.2 V, depending on the layer, so only the mean of many is a prediction. A state's shares are as the DFT code divides it among the atoms, and another division would give other shares.", "zero_of_the_shifts": "The blank only adds HfO₂ to HfO₂, which should shift nothing, yet its vacuum step lies 0.26 ± 0.05 V from that of the stack with no layer, for an unknown cause. So the zero of these shifts is unsure by about that much, and those from the blank were mostly more negative than the measured ones. This layer's mean shift is negative from the blank and positive from the stack with no layer, so the calculation doesn't show which way it moves a threshold.", "threshold_shift_of_all_cells_V": {"mean": -0.255, "standard_error": 0.076, "cells": 125, "mean_from_the_stack_with_no_layer": 0.014}, "r2SCAN": {"vacuum_step_hafnia_less_silica_eV": -0.222, "slab_gap_eV": 3.967, "highest_filled_state_shares": {"O": 0.94, "Si": 0.0, "Hf": 0.05, "Ta": 0.0, "Y": 0.01}, "lowest_empty_state_shares": {"O": 0.38, "Si": 0.0, "Hf": 0.11, "Ta": 0.49, "Y": 0.01}, "threshold_shift_V": -0.662, "largest_force_left_eV_per_angstrom": 0.067, "dopants": {"Ta": {"effective_coordination_number": 4.98, "oxygen_bond_angstrom": 1.94, "share_of_its_oxygens_on_Si": 0.05, "share_of_its_oxygens_on_Hf": 0.63}, "Y": {"effective_coordination_number": 4.29, "oxygen_bond_angstrom": 2.204, "share_of_its_oxygens_on_Si": 0.12, "share_of_its_oxygens_on_Hf": 0.53}}, "Si_O_Si_bridges": 47, "oxygens_on_one_Si": 2, "O_O_bonds": 0}, "structure_from_the_learned_potentials": {"cell_angstrom": [10.5, 10.5, 30.0], "elements": "O Si O O O O Si O O O Si O O Si O O Si Si Si O O Si O O O Si Si O Si O O O Si O O Si Si O O Si O Si O Si O O O O Si Si O O Si O O Si O O Si O O O O O O O Si O O O Si O O O Hf O O O O O Hf O O Hf O O Hf O O O Hf O O O Hf O O O Hf O Hf O O O O O O O O O O O Hf O O Hf Hf Hf O O Hf O O Hf Hf Hf Hf Hf Hf Hf O O O Hf Hf Hf O O O O O O Hf O Ta Y O O O Ta Y O O O Ta O O O O O O O O O O Y Y Ta", "tags": "010010001011001101110100101100110100100110001000000100100001011101101111112212221112112212212112212111222112122222112122222121222111111121111212111111111111111111111111", "positions_angstrom": [[7.891, 5.193, 6.609], [9.25, 1.809, 10.683], [6.822, 0.282, 8.339], [1.609, 0.13, 8.289], [1.829, 1.488, 10.59], [0.536, 1.276, 6.168], [8.693, 3.921, 7.273], [8.406, 7.182, 8.31], [3.532, 8.678, 12.352], [0.491, 7.145, 8.203], [8.904, 4.677, 10.38], [7.748, 1.842, 10.144], [2.058, 3.404, 5.659], [9.74, 7.282, 9.249], [9.777, 6.056, 10.359], [7.263, 9.227, 10.199], [4.563, 2.6, 8.548], [2.409, 7.575, 11.917], [3.418, 4.768, 11.688], [7.414, 5.02, 10.872], [5.439, 8.671, 8.042], [8.633, 9.418, 11.02], [3.94, 5.146, 5.52], [1.858, 6.798, 5.93], [3.051, 4.973, 10.114], [4.308, 0.776, 6.219], [6.031, 5.802, 11.106], [2.767, 6.015, 12.546], [6.03, 9.64, 9.193], [7.02, 7.79, 6.136], [5.882, 9.597, 12.756], [3.869, 0.817, 12.185], [7.302, 1.797, 8.605], [9.747, 8.658, 10.119], [4.41, 7.724, 5.774], [0.564, 7.515, 6.606], [6.769, 8.247, 13.0], [9.622, 7.086, 5.978], [4.414, 2.258, 5.47], [3.195, 1.983, 11.307], [9.24, 0.385, 11.539], [1.221, 1.483, 9.092], [6.127, 2.892, 8.645], [3.434, 6.524, 6.256], [5.028, 4.783, 11.861], [3.928, 3.719, 7.593], [5.436, 10.142, 5.862], [4.317, 1.161, 7.811], [8.194, 6.815, 6.73], [3.628, 3.622, 6.004], [8.135, 2.38, 7.321], [0.314, 8.207, 18.006], [0.884, 2.815, 6.588], [3.536, 6.479, 7.866], [10.133, 1.5, 9.374], [1.424, 10.497, 6.668], [8.848, 4.271, 8.834], [2.868, 0.084, 5.931], [5.616, 8.594, 6.425], [9.508, 3.354, 11.22], [0.703, 9.109, 6.349], [6.295, 7.11, 11.979], [2.896, 3.318, 12.217], [4.845, 9.906, 10.27], [10.112, 3.799, 6.5], [4.106, 2.462, 10.073], [3.623, 6.363, 9.453], [1.507, 2.741, 8.104], [5.231, 6.355, 9.796], [8.323, 8.711, 12.493], [4.527, 9.852, 11.884], [2.745, 7.457, 10.292], [7.071, 6.856, 16.983], [9.574, 5.363, 17.205], [10.156, 0.792, 23.0], [8.408, 10.176, 22.713], [10.216, 3.614, 20.727], [6.656, 9.854, 24.525], [8.407, 7.453, 22.521], [8.404, 2.203, 22.514], [10.089, 5.037, 19.192], [1.089, 3.705, 15.401], [5.32, 3.941, 19.279], [4.905, 8.707, 24.102], [2.503, 7.0, 15.852], [8.361, 1.209, 18.776], [1.405, 8.708, 24.106], [1.404, 4.93, 22.716], [6.86, 7.63, 14.456], [4.905, 10.177, 22.711], [8.405, 3.454, 24.1], [10.183, 1.109, 20.868], [8.406, 4.928, 22.714], [7.952, 4.966, 14.542], [8.498, 7.955, 20.5], [3.157, 2.161, 24.47], [3.16, 7.413, 24.478], [1.845, 1.189, 18.626], [6.656, 6.042, 23.005], [3.158, 1.05, 20.872], [1.292, 2.299, 20.295], [2.837, 9.369, 17.395], [4.903, 4.929, 22.714], [6.652, 7.414, 24.473], [6.654, 2.162, 24.468], [10.135, 6.298, 20.911], [0.851, 3.483, 18.572], [4.902, 7.454, 22.518], [3.293, 6.342, 20.897], [4.903, 2.203, 22.514], [10.152, 2.16, 24.473], [1.405, 10.178, 22.713], [3.155, 0.792, 22.999], [1.402, 7.456, 22.524], [6.408, 4.455, 16.867], [8.624, 2.368, 20.43], [8.407, 8.706, 24.104], [1.769, 2.531, 16.947], [3.154, 9.854, 24.526], [1.402, 2.205, 22.516], [4.904, 3.454, 24.1], [10.157, 9.853, 24.529], [10.153, 7.411, 24.482], [1.261, 7.642, 20.403], [10.155, 6.044, 23.008], [3.313, 10.337, 19.018], [1.404, 3.456, 24.102], [6.657, 0.791, 22.998], [3.154, 6.044, 23.006], [3.288, 5.128, 19.08], [10.228, 8.852, 20.62], [6.743, 9.043, 20.772], [8.1, 9.107, 18.644], [6.738, 5.455, 18.666], [4.928, 7.68, 20.402], [4.716, 2.464, 20.469], [6.654, 4.602, 24.528], [4.834, 6.449, 18.764], [3.532, 1.929, 16.278], [8.552, 6.624, 19.0], [6.573, 6.374, 20.745], [10.155, 4.601, 24.53], [9.009, 7.648, 17.148], [3.153, 4.602, 24.53], [6.569, 5.819, 15.378], [10.161, 8.799, 13.994], [2.941, 8.807, 20.268], [4.888, 1.253, 18.88], [0.984, 7.989, 12.451], [1.524, 8.42, 16.483], [2.817, 5.076, 15.184], [1.204, 9.654, 15.143], [6.592, 0.329, 17.276], [5.118, 9.238, 18.983], [6.704, 10.326, 19.186], [2.988, 3.569, 20.374], [6.674, 1.288, 20.754], [3.074, 4.294, 17.266], [8.123, 4.032, 19.33], [10.22, 1.739, 16.652], [4.925, 5.303, 14.733], [8.871, 9.609, 16.01], [1.465, 6.07, 19.07], [10.241, 7.412, 15.554], [7.738, 2.151, 15.881], [5.49, 2.359, 16.953], [9.408, 3.826, 15.756], [8.57, 0.784, 16.844]]}, "structure_after_r2SCAN": {"cell_angstrom": [10.5, 10.5, 30.0], "elements": "O Si O O O O Si O O O Si O O Si O O Si Si Si O O Si O O O Si Si O Si O O O Si O O Si Si O O Si O Si O Si O O O O Si Si O O Si O O Si O O Si O O O O O O O Si O O O Si O O O Hf O O O O O Hf O O Hf O O Hf O O O Hf O O O Hf O O O Hf O Hf O O O O O O O O O O O Hf O O Hf Hf Hf O O Hf O O Hf Hf Hf Hf Hf Hf Hf O O O Hf Hf Hf O O O O O O Hf O Ta Y O O O Ta Y O O O Ta O O O O O O O O O O Y Y Ta", "tags": "010010001011001101110100101100110100100110001000000100100001011101101111112212221112112212212112212111222112122222112122222121222111111121111212111111111111111111111111", "positions_angstrom": [[7.891, 5.193, 6.609], [9.268, 1.832, 10.655], [6.822, 0.282, 8.339], [1.609, 0.13, 8.289], [1.819, 1.511, 10.594], [0.536, 1.276, 6.168], [8.693, 3.921, 7.273], [8.406, 7.182, 8.31], [3.685, 8.696, 12.347], [0.491, 7.145, 8.203], [8.912, 4.691, 10.38], [7.758, 1.852, 10.139], [2.058, 3.404, 5.659], [9.74, 7.282, 9.249], [9.783, 6.07, 10.357], [7.288, 9.233, 10.181], [4.563, 2.6, 8.548], [2.512, 7.674, 11.857], [3.424, 4.824, 11.691], [7.429, 5.025, 10.901], [5.439, 8.671, 8.042], [8.678, 9.441, 10.977], [3.94, 5.146, 5.52], [1.858, 6.798, 5.93], [3.078, 5.026, 10.114], [4.308, 0.776, 6.219], [6.07, 5.851, 11.156], [2.834, 6.124, 12.522], [6.03, 9.64, 9.193], [7.02, 7.79, 6.136], [6.002, 9.721, 12.674], [3.891, 0.867, 12.175], [7.302, 1.797, 8.605], [9.772, 8.693, 10.048], [4.41, 7.724, 5.774], [0.564, 7.515, 6.606], [6.886, 8.373, 12.956], [9.622, 7.086, 5.978], [4.414, 2.258, 5.47], [3.188, 2.025, 11.307], [9.301, 0.412, 11.503], [1.221, 1.483, 9.092], [6.127, 2.892, 8.645], [3.434, 6.524, 6.256], [5.033, 4.847, 11.898], [3.928, 3.719, 7.593], [5.436, 10.142, 5.862], [4.317, 1.161, 7.811], [8.194, 6.815, 6.73], [3.628, 3.622, 6.004], [8.135, 2.38, 7.321], [0.936, 8.817, 17.742], [0.884, 2.815, 6.588], [3.536, 6.479, 7.866], [10.126, 1.511, 9.331], [1.424, 10.497, 6.668], [8.848, 4.271, 8.834], [2.868, 0.084, 5.931], [5.616, 8.594, 6.425], [9.542, 3.368, 11.188], [0.703, 9.109, 6.349], [6.378, 7.162, 12.019], [2.889, 3.372, 12.181], [4.859, 9.959, 10.253], [10.112, 3.799, 6.5], [4.092, 2.483, 10.062], [3.686, 6.395, 9.449], [1.507, 2.741, 8.104], [5.288, 6.374, 9.814], [8.441, 8.756, 12.449], [4.6, 9.927, 11.879], [2.845, 7.535, 10.244], [7.708, 7.322, 16.883], [10.223, 5.99, 17.106], [10.838, 1.519, 22.867], [9.091, 10.903, 22.58], [10.891, 4.292, 20.634], [7.339, 10.581, 24.392], [9.089, 8.18, 22.388], [9.086, 2.93, 22.38], [10.763, 5.694, 19.098], [1.682, 4.268, 15.321], [5.958, 4.738, 19.382], [5.588, 9.434, 23.969], [3.181, 7.618, 15.697], [8.932, 1.9, 18.601], [2.087, 9.436, 23.972], [2.087, 5.657, 22.582], [6.97, 7.92, 14.459], [5.587, 10.904, 22.577], [9.087, 4.181, 23.966], [10.835, 1.78, 20.724], [9.088, 5.655, 22.58], [8.548, 5.45, 14.516], [9.208, 8.662, 20.355], [3.839, 2.888, 24.336], [3.842, 8.14, 24.345], [2.489, 1.829, 18.525], [7.338, 6.768, 22.871], [3.847, 1.703, 20.717], [1.943, 2.966, 20.174], [3.357, 10.065, 17.179], [5.586, 5.656, 22.581], [7.334, 8.14, 24.34], [7.337, 2.889, 24.334], [10.804, 7.004, 20.786], [1.372, 4.063, 18.418], [5.584, 8.181, 22.385], [3.963, 7.047, 20.765], [5.586, 2.93, 22.38], [10.834, 2.887, 24.339], [2.087, 10.905, 22.579], [3.837, 1.519, 22.865], [2.084, 8.183, 22.39], [7.097, 4.885, 16.93], [9.29, 3.03, 20.299], [9.089, 9.433, 23.971], [2.372, 3.076, 16.854], [3.836, 10.582, 24.392], [2.084, 2.932, 22.382], [5.586, 4.181, 23.966], [10.839, 10.58, 24.396], [10.835, 8.138, 24.348], [1.961, 8.291, 20.282], [10.837, 6.771, 22.874], [3.973, 10.994, 18.807], [2.086, 4.183, 23.968], [7.34, 1.518, 22.864], [3.836, 6.771, 22.873], [3.992, 5.787, 18.994], [10.946, 9.534, 20.407], [7.428, 9.756, 20.606], [8.783, 9.801, 18.469], [7.403, 6.102, 18.655], [5.586, 8.385, 20.254], [5.371, 3.117, 20.333], [7.337, 5.329, 24.394], [5.496, 7.152, 18.633], [4.108, 2.477, 16.122], [9.23, 7.292, 18.891], [7.254, 7.098, 20.616], [10.837, 5.328, 24.396], [9.641, 8.18, 16.999], [3.836, 5.329, 24.396], [7.12, 6.154, 15.395], [10.518, 9.293, 13.845], [3.607, 9.482, 20.066], [5.566, 1.963, 18.683], [1.095, 8.193, 12.287], [2.124, 9.03, 16.224], [3.4, 5.619, 15.175], [1.718, 10.136, 14.785], [7.216, 0.895, 17.091], [5.773, 9.924, 18.825], [7.366, 11.012, 19.056], [3.617, 4.219, 20.228], [7.332, 1.968, 20.619], [3.669, 4.854, 17.231], [8.791, 4.717, 19.286], [10.857, 2.204, 16.537], [5.526, 5.397, 14.797], [9.413, 10.116, 15.784], [2.136, 6.706, 18.959], [10.819, 7.927, 15.363], [8.415, 2.635, 15.657], [6.123, 2.843, 16.624], [10.039, 4.358, 15.748], [9.176, 1.282, 16.688]]}, "run_times": ["melt and quench of 2 cells with the learned potential PET-MAD, 64 runs (168 atoms): 2,266 to 6,217 s each on 4 vCPUs (AMD EPYC, Intel Xeon).", "r²SCAN relaxation, 128 runs (168 atoms): 132 to 744 s each on 16 vCPUs (AMD EPYC, Intel Xeon).", "HSE06 single point, 4 runs (168 atoms): 416 to 631 s each on 16 vCPUs (AMD EPYC)."]}